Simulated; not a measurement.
{"title": "Selective deposition: a molecule's loss from a full layer of MeSH [methanethiol] on bare Mo(110), by heat", "notation": "A star marks what is bound to the surface. Where an atom or a bond is called the face's, it may be the layer's.", "scope": "Only a few sorts of loss were searched, and “the by-product” is whatever leaves the layer. The molecule's going back as it came isn't among them. What a scission leaves on the metal wasn't followed further. No other isomer of what leaves was searched.", "series": [{"series": "Selective deposition: a molecule's loss from a layer of MeSH [methanethiol] on each surface, by heat", "what_changes": "the surface"}, {"series": "Selective deposition: a molecule's loss from a layer of each inhibitor on bare Mo(110), by heat", "what_changes": "the inhibitor"}], "method": {"slab": "The slab was cut from the bulk crystal, with 4 atomic layers. The lowest 2 are held at the bulk's places. Its pattern was then repeated in a wider cell. It carries a layer of CH₃S from MeSH, held by S–Mo bonds (MeSH → CH₃S* + ½ H₂), with 12 in the cell, or 7.8 per nm². Learned potentials proposed that packing, and it's full by our own criterion. For each sort of loss up to three molecules were tried, from the half that the potential finds better held (or the nearest pairs, for a disulfide), and the easiest is given. A weaker one may go sooner, and the last ones later. For this record DFT relaxed all but the 44 held atoms of the slab's 148 (Mo₈₈C₁₂H₃₆S₁₂), in a periodic cell of 12.96 by 13.34 Å at 117° (1.54 nm²) that is 27.5 Å high.", "dft": "Plane-wave PAW DFT, with a cutoff of 510 eV (around which the plane waves fade out), a 2×2 mesh of k-points shifted from Γ by 0.5 and 0.5 of a step, Gaussian smearing of 0.2 eV and a dipole correction. Structures were converged on r²SCAN+rVV10's own forces, to 0.03 eV/Å unless a doubt says otherwise, by our optimiser, in which a learned potential only chooses the next point. Each energy is then a single point with a search for lower electronic states, magnetic ones included. The values in optB88-vdW, rev-vdW-DF2 and RPBE are such single points on r²SCAN+rVV10's structures, and not those methods' own minima or saddles. RPBE has no dispersion term, so can put a state that dispersion binds, as it does a large adsorbed molecule, far too high.", "search_for_reactions": "The sorts of reaction were chosen by rule, from the molecule's groups and the face's sites. Each was searched with the potential PET-MAD (PET-MAD-S 1.6, learned from r²SCAN without spin), with D3(BJ) added, from many conformers at a few sites of each kind, by climbing from half-made bonds and by driving them. DFT followed the likeliest paths of the likeliest sorts, going by their tops and by how firmly their products are held. A product is its own path's, and a lower one may lie at another site. A saddle has a negative curvature in DFT, and was followed down on both sides. No barrier was searched for between the layer and a path's own start. A lower path, or another reaction altogether, may exist.", "warnings": "The optimiser's points go through the program's interface for dynamics, which can warn of a trajectory's energy whenever the search jumps to an unrelated structure. A real change of electronic state at a given structure shows against its single point, and is then listed as a doubt.", "states": "All of these are r²SCAN+rVV10's, unless a key names another method. An atom's number is its place in the cell, and a bonded neighbour is any atom within about 1.3 times the sum of the covalent radii, which at a saddle can be a mere contact. Energies count from the surface before the step, with any arriving gas far away. An imaginary wavenumber is from DFT's curvature along a direction that the optimiser's model gave, so its size is a lower limit. The dipole is the whole cell's, and is positive where its positive end is on top. Lists of vibrations hold the other atoms still, and so can give a smaller imaginary one. Positions are those of the molecule and the atoms that hold it, with the vacuum along +z."}, "known_errors": ["This method's transition states missed our check against measurements: r²SCAN+rVV10 put 18 of 19, mostly of small molecules on silicon and metals, lower against the gas than experiments do, and was off by 0.38 eV on average (76% of their mean size, or 3.7 decades in a rate at 250 °C), and rev-vdW-DF2 by 0.30 eV (59%). A second check judged r²SCAN+rVV10's mean errors by pass marks that we fixed beforehand. Its measurements are mostly of small molecules, and its desorptions mostly of weakly bound ones, near 200 K. The 55 free-energy barriers to desorption from metals were 22% off, mostly too high, which passes, but is no better than guessing one value for all (rev-vdW-DF2 was 30% off, mostly too low, and misses). Without Au and Ag r²SCAN+rVV10's error is 32%, which would miss. The 31 on bare oxides and graphite were 18% off, which passes (rev-vdW-DF2 was 29% off, and misses). The 20 prefactors of desorption were 1.5 decades off, mostly too high, which only just passes, but is no better than guessing one value for all. The 16 free-energy barriers to a first reaction on metals were 26% off, mostly too low, which misses (rev-vdW-DF2 was 26% off, mostly too low, and misses). The 14 free-energy barriers to a layer's decomposition on metals were 51% off, mostly too high, which misses, and is no better than guessing one value for all (rev-vdW-DF2 was 50% off, and misses). The worst was four times too high, in a perfect layer that left its fragments no free site, and 3 more layers gave no value. The 10 chances that a precursor reacts at a collision were 4.2 decades off, too high in 8, which misses, and is no better than guessing one value for all (rev-vdW-DF2 was 4.0 decades off, too high in 8, and misses). About half of those references are our estimates from the dose that saturates a face, whereas the calculation is for its best site. The 12 chances that H₂ or CH₄ reacts at a collision with a metal were 1.6 decades off, too high in 12, which passes (rev-vdW-DF2 was 1.0 decades off, too high in 10, and passes). The 43 full layers' densities were 27% off, which misses. On metals the outcome was right for 42 of 43 molecules that react on heating, and 18 of 27 that leave whole, which misses. Another 5 of its slowest cases hadn't ended. No rate was checked for a precursor of Mo, Ru or Hf, on a native oxide, or for any precursor on a layer.", "Outside the rates, energies are electronic ones, extrapolated to no smearing, with no zero-point, thermal or entropy terms and no spin–orbit coupling. They hold for this slab and coverage, and the slab's size wasn't varied for this case.", "The layer is one small, perfect patch, and its neighbours' rearranging adds noise to every energy. A molecule beside a gap, a step or an earlier loss may go much sooner. One that has made further bonds to the face or to its neighbours, which this layer leaves out, may go much later.", "These are calculated steps on ideal slabs, and no forecast of whether or where a film grows, even where the methods agree. A rule that we built on such steps called 22 of 50 published cases of selective deposition rightly (44%), where always saying “no selectivity” gets 25."], "doubts": ["Some of these results are doubtful; see the notes after them."], "reactions": [{"sort": "S–C scission", "equation": "CH₃S* → CH₃* + S*", "reacting_bonds": {"where_the_path's_search_began": "with the C brought to a Mo atom bonded to ten Mo and one S, for the third molecule that was tried", "bonds_to_break": ["S145–C144"], "pairs_that_the_search_drew_together": ["C144–Mo77"]}, "outcome": "One saddle was found on the path.", "values": [{"quantity": "energy of the highest saddle, from the surface before it", "eV": {"r²SCAN+rVV10": 0.72, "optB88-vdW": 0.67, "rev-vdW-DF2": 0.63, "RPBE": 0.84}, "agreement": "The slab's 3 methods with dispersion agree on the sign, and span 0.09 eV, or 12% of r²SCAN+rVV10's value. RPBE, without dispersion, has the same sign as r²SCAN+rVV10."}, {"quantity": "reaction energy with all the products on the surface, from the surface before it", "eV": {"r²SCAN+rVV10": -0.16, "optB88-vdW": -0.18, "rev-vdW-DF2": -0.2, "RPBE": 0.12}, "agreement": "The slab's 3 methods with dispersion agree on the sign, and span 0.04 eV, or 25% of r²SCAN+rVV10's value. RPBE, without dispersion, has the opposite sign to r²SCAN+rVV10."}], "states": [{"state": "the path's start", "is": "a minimum", "energy_eV": 0.0, "lengths_Å": {"S145–C144": 1.84, "C144–Mo77": 3.8}}, {"state": "the saddle", "is": "a saddle", "energy_eV": 0.72, "lengths_Å": {"S145–C144": 2.15, "C144–Mo77": 3.6}, "imaginary_wavenumber_per_cm": 338, "bonded_neighbours_Å": {"Mo77": "S95 2.38, 10 Mo at 2.55 to 3.21", "C144": "H148 1.08, H146 1.08, H147 1.09, S145 2.15", "S145": "C144 2.15, Mo81 2.39, Mo86 2.43, Mo82 2.49"}, "bader_charges_e": {"Mo77": 0.17, "C144": -0.19, "S145": -0.67}, "work_function_eV": 2.53, "dipole_e_Å": 1.95, "other_bonds_since_the_reactants": "Mo86–S145 formed"}, {"state": "the path's end", "is": "a minimum", "energy_eV": -0.16, "lengths_Å": {"S145–C144": 2.7, "C144–Mo77": 3.26}, "bonded_neighbours_Å": {"Mo77": "S95 2.42, 10 Mo at 2.54 to 3.27", "C144": "H147 1.09, H148 1.09, H146 1.09, Mo82 2.28", "S145": "Mo86 2.34, Mo81 2.40, Mo82 2.40"}, "bader_charges_e": {"Mo77": 0.17, "C144": -0.28, "S145": -0.81}, "work_function_eV": 2.65, "dipole_e_Å": 1.85, "other_bonds_since_the_reactants": "Mo82–S125, Mo82–C144 and Mo86–S145 formed"}], "vibrations_at_its_top": {"method": "r²SCAN+rVV10, harmonic, with imaginary wavenumbers written as negative", "moving_atoms": "CH3MoS", "zero_point_energy_less_the_reactants_eV": -0.06, "wavenumbers_per_cm": [3200, 3137, 3004, 1417, 1406, 1100, 762, 657, 326, 296, 252, 223, 210, 192, 160, 156, 139, -338]}, "positions_Å": {"the saddle": "Mo77 -1.23 10.24 12.48; Mo81 -3.41 12.42 12.68; Mo82 -3.80 9.73 12.72; Mo86 -6.07 11.86 12.66; C144 -3.30 9.83 15.39; S145 -4.54 11.32 14.47; H146 -3.93 9.74 16.27; H147 -3.00 8.85 15.02; H148 -2.43 10.46 15.56", "the path's end": "Mo77 -1.25 10.23 12.50; Mo81 -3.41 12.41 12.67; Mo82 -3.84 9.65 13.16; Mo86 -6.09 11.85 12.66; C144 -2.90 9.59 15.24; S145 -4.67 11.48 14.47; H146 -3.67 9.68 16.01; H147 -2.34 8.67 15.41; H148 -2.23 10.44 15.36"}}], "rates": {"about": "Rates are by transition-state theory, from each named method's energies on r²SCAN+rVV10's structures, with a value for each temperature. The spread is the range of the methods' logarithms. rev-vdW-DF2 and optB88-vdW are close kin, so their agreement shows little. Gases are ideal, with their translation, rigid rotation, symmetry number and spin. Calculated vibrations are r²SCAN+rVV10's harmonic ones, of the whole molecule and of the surface's light atoms that it engages. A small imaginary one counts as real, and any under 50 cm⁻¹ is raised to that. Estimated vibrations come from a rule of ours, which turns a gas's rigid motions into soft vibrations and is fitted to calculated ones, so their prefactors are only typical ones. On 919 calculated states, most of them outside that fit, it misses the free energy's thermal part by 12% on average (about 13-fold in a rate at 280 °C), and by far more with bulky ligands, so it's shifted to match a like calculated state where there is one. “At once” marks a constant over kT/h, about 10¹³ s⁻¹, where this theory fails and no spread is given. A reaction's rate is how fast an unreacted site is converted for good, if that were its only reaction. A product can fall back until its by-product leaves, or until a further step uses it up, which is assumed to take a second. Only the time that a site spends unreacted is counted, so a rate can exceed that step's. Tunnelling, other conformers and a weakly bound molecule's free gliding are left out, so the spread isn't the whole error. These are single steps on an ideal face, and not rates of growth.", "celsius": [150, 250, 350, 450], "reactions": [{"equation": "CH₃S* → CH₃* + S*", "note": "By r²SCAN+rVV10 at 150 °C its product mostly falls back, so its rate rests on the assumed further step, and would be higher if that is quicker, as when its parts move apart on the metal or one of them desorbs.", "vibrations": "calculated and estimated", "over_its_transition_state": {"log10_prefactor_per_second_at_250_C": 13.1, "arrhenius_activation_energy_eV_at_250_C": {"r²SCAN+rVV10": 0.68, "rev-vdW-DF2": 0.6, "optB88-vdW": 0.63}, "log10_rate_constant_per_second": {"r²SCAN+rVV10": [4.9, 6.5, 7.5, 8.3], "rev-vdW-DF2": [6.0, 7.3, 8.3, 8.9], "optB88-vdW": [5.5, 7.0, 7.9, 8.7], "spread": [1.1, 0.8, 0.8, 0.6]}}, "log10_reverse_rate_constant_per_second": {"r²SCAN+rVV10": [2.5, 4.6, 6.0, 7.1], "rev-vdW-DF2": [3.1, 5.1, 6.4, 7.4], "optB88-vdW": [2.8, 4.8, 6.2, 7.3], "spread": [0.6, 0.5, 0.4, 0.3]}, "log10_rate_of_first_reaching_its_product_per_site_per_second": {"r²SCAN+rVV10": [4.9, 6.5, 7.5, 8.3], "rev-vdW-DF2": [6.0, 7.3, 8.3, 8.9], "optB88-vdW": [5.5, 7.0, 7.9, 8.7], "spread": [1.1, 0.8, 0.8, 0.6]}, "log10_rate_per_site_per_second": {"r²SCAN+rVV10": [2.4, 1.9, 1.5, 1.2], "rev-vdW-DF2": [2.9, 2.2, 1.8, 1.5], "optB88-vdW": [2.7, 2.1, 1.7, 1.4], "spread": [0.5, 0.3, 0.3, 0.3]}}]}, "notes_on_the_results": {"doubts": ["In CH₃S* → CH₃* + S* nothing was followed to the gas. Its products lie where the path ended, which may be far above their lowest places. So the molecule may decompose nearly as fast as it crosses that top."]}, "run_times": ["r²SCAN+rVV10 relaxation, with the learned potential PET-MAD choosing the steps, 2 runs (148 atoms): 222 to 372 s each on 16 vCPUs (AMD EPYC).", "r²SCAN+rVV10 single point, with a search for lower electronic states, 5 runs (148 atoms): 972 to 1,640 s each on 16 vCPUs (AMD EPYC).", "search for the step's paths with the learned potential PET-MAD and D3(BJ) (148 atoms): 5,624 s on 32 vCPUs (AMD EPYC).", "r²SCAN+rVV10 search for saddles and their ends in the DFT code, with the learned potential PET-MAD choosing the steps (148 atoms): 3,573 s on 16 vCPUs (Intel Xeon).", "rev-vdW-DF2 single point, with a search for lower electronic states (148 atoms): 590 s on 16 vCPUs (AMD EPYC).", "optB88-vdW single point, with a search for lower electronic states (148 atoms): 633 s on 16 vCPUs (AMD EPYC).", "RPBE single point, with a search for lower electronic states (148 atoms): 553 s on 16 vCPUs (AMD EPYC).", "rev-vdW-DF2 single points on 2 structures in the DFT code, with a search for lower electronic states (148 atoms): 1,326 s on 16 vCPUs (Intel Xeon).", "optB88-vdW single points on 2 structures in the DFT code, with a search for lower electronic states (148 atoms): 1,318 s on 16 vCPUs (AMD EPYC).", "RPBE single points on 2 structures in the DFT code, with a search for lower electronic states (148 atoms): 1,147 s on 16 vCPUs (AMD EPYC).", "r²SCAN+rVV10 force constants by finite differences in the DFT code, 2 runs (148 atoms): 2,315 to 2,790 s each on 16 vCPUs (AMD EPYC)."]}